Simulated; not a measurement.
{"formula": "PbB4O7", "space_group": "Pmn2_1", "property": "point defect", "of": {"defect": "interstitial Pb"}, "method": {"name": "r²SCAN supercell at one k-point, searched from several starting structures in PBEsol, relaxed in VASP, given its energies by single points in our DFT code, corrected for its size, and set against HSE06's band edges", "program": "VASP 6.6.1 for the supercells' structures, with our DFT code for their energies, our DFT code for the band edges and the permittivity, and pydefect 0.10.1 for the correction", "known_error": "This sort of defect wasn't checked systematically, but donors' levels deeper than 0.1 eV were 0.4 eV from measured ones on average, and anion vacancies' 0.6 eV; formation energies were 0.5 eV off for Schottky and Frenkel pairs, nearly all in halides, and a like calculation of neutral oxygen vacancies was 0.8 eV off. All those tests but the oxygen vacancies' had VASP's energies for the supercells, and not our DFT code's. The cells weren't relaxed again in our DFT code, which would usually change the energies only slightly. A capture's relaxation and emission peak are more sensitive to that."}, "notes": ["Charges from +4 to 0 were calculated, in a supercell of 120 atoms whose images lie 9.6 Å apart. There, at one mean-value k-point, away from Γ, VASP relaxed twelve defect structures with PBEsol, and then, with r²SCAN, the best at each charge that the defect held. A relaxation stops, often at its first step in the second functional, once it is predicted to gain under 4 meV more in the first or 8 meV in the second, and that gain is counted. One that runs out of steps may have up to 50 meV left. The size correction (after Kumagai and Oba) uses a static permittivity of 12 to 22 by axis.", "The remaining notes are on the crystal's structure and ground state.", "The gap in r²SCAN is typically 20 to 30% too narrow, by our tests.", "With spin–orbit coupling a gap in r²SCAN is usually too narrow, so it needn't be nearer the real one than the gap without."], "caution": "Some of these results are doubtful; see the notes after them.", "structure": {"cell": {"a": 10.858, "b": 4.46, "c": 4.249}, "sites": [["Pb", "2a", 0, 0.1962, 0], ["B", "4b", 0.1221, 0.6741, 0.4926], ["B", "4b", 0.2485, 0.8233, 0.9653], ["O", "2a", 0, 0.7641, 0.3852], ["O", "4b", 0.1367, 0.7304, 0.8245], ["O", "4b", 0.1446, 0.3609, 0.419], ["O", "4b", 0.2194, 0.872, 0.3197]], "relaxed_in": "r²SCAN", "starting_structure": "a measured one from the Crystallography Open Database"}, "values": {"host_band_gap_eV": 5.63, "stable_charges": [4, 2, 1, 0], "further_charges_may_be_stable": true, "transition_levels": [{"charges": "+4/+2", "above_valence_band_eV": 0.96, "below_conduction_band_eV": 4.67}, {"charges": "+2/+1", "above_valence_band_eV": 3.6, "below_conduction_band_eV": 2.03}, {"charges": "+1/0", "above_valence_band_eV": 4.01, "below_conduction_band_eV": 1.62}], "formation_energy_with_fermi_level_at_valence_band_top_eV": {"+4": -0.04, "+3": 0.98, "+2": 1.88, "+1": 5.48, "0": 9.48}, "formation_energy_with_fermi_level_in_mid_gap_eV": 7.5, "growth_for_these_energies": {"favours_the_defect": "most", "chemical_potentials_from_elements_at_0_K_eV": {"Pb": 0.0}, "in_equilibrium_with": ["elemental Pb"]}, "opposite_growth": {"chemical_potentials_from_elements_at_0_K_eV": {"Pb": -2.55}, "in_equilibrium_with": ["O₂ gas at 1000 K and 1 bar", "solid B₂O₃ from the Materials Project"], "adds_to_formation_energy_eV": 2.55}, "unpaired_electrons": {"+4": 0, "+2": 0, "+1": 1, "0": 0}, "capture_of_a_carrier": {"charge_before": 1, "captures": "hole", "zero_phonon_line_eV": 3.6, "relaxation_energy_eV": 0.87, "mean_phonon_energy_meV": 75, "huang_rhys_factor": null, "classical_barrier_to_nonradiative_capture_eV": null, "emission_peak_if_radiative_eV": 2.73, "emission_width_at_300_K_eV": 0.64}}, "ground_state": {"method": "r²SCAN", "program": "our DFT code", "energy_above_hull_meV_per_atom": 0, "magnetic_order": "none"}, "notes_on_the_results": {"notes": ["Aligned by the mean electrostatic potential, HSE06's valence-band top lies 0.65 eV below r²SCAN's, and its conduction-band bottom 0.17 eV above r²SCAN's, whose gap is 4.80 eV with the supercell's settings. These values leave out spin–orbit coupling, which narrows the ground state's gap by 0.58 eV. Unless it is said below, a deep level stays put while those edges move, so its depth changes by that edge's shift.", "The formation energies and levels are from single points in our DFT code with r²SCAN, at the same k-point, on the structures that VASP relaxed: the perfect cell's and the defect's at charges of +4, +3, +2, +1 and 0. The elements' energies are our DFT code's too, as the chemical potentials are. The structures, the spins, the orbitals that decide which states count and the relaxation that follows a capture are VASP's. So are r²SCAN's own gap and band edges above, and the energy by which the perfect crystal traps a carrier, which therefore compares only roughly with the energies here.", "The level (+4/+2) takes more than one electron at once, but there the charge +3 lies 0.06 eV higher, so near that a negative U isn't shown.", "At a charge of +2, it has 4 O at 2.23 to 2.68 Å and 2 B at 2.71 Å, and 2 Pb atoms have moved 0.7 Å away from it. At a charge of +1, with one unpaired electron and 69% of the atoms' spin on three Pb, it has 6 O at 2.24 to 2.72 Å and 1 B at 2.73 Å, and one Pb atom has moved 0.8 Å away from it. At a charge of +4, it has 4 O at 2.04 to 2.31 Å, and one Pb atom has moved 1.3 Å away from it. At a charge of 0, it has 6 O at 2.24 to 2.69 Å and 1 Pb at 2.73 Å, and one Pb atom has moved 1.1 Å away from it.", "At a charge of +1 the defect can capture a hole from the valence-band top, which frees 3.60 eV. The atoms then move, by 5.6 amu^½ Å in mass-weighted distance, and give 0.87 eV to phonons, so the emission peaks at 2.73 eV. Of that relaxation, 0.37 eV is the correction for the cell's size, mostly for the ions' polarisation beyond it. The motion and its forces are only those within the cell. By the forces that set off that motion, the phonons' mean energy is 75 meV. That makes the band 0.60 eV wide at half its height in the cold, and 0.64 eV at 300 K. The classical barrier to capture and the Huang–Rhys factor are too sensitive to the small forces that were left on the initial structure to be given. Any error in HSE06's gap passes into these energies. Stiff modes rule the phonons' mean energy, and far softer ones the atoms' motion, so a Huang–Rhys factor made from that energy couldn't be trusted. The hole is taken from its band's edge, though by this method it first traps itself in this crystal, by 0.31 eV, which would lower the zero-phonon line by as much. In our tests in GaN, this method's emission peaks were 0.15 to 0.9 eV too low.", "No run was made at a negative charge, since the search stops where PBEsol shows no level of the defect's own for more electrons, so such a state isn't ruled out.", "O₂ is taken as no richer than at 1000 K and 1 bar, and all else is at 0 K. With the Fermi level less than 0.01 eV above the valence-band top its energy is below zero, so it would form until it had pushed the Fermi level back.", "The size correction reaches 3.2 eV, so the energy at a charge of +4 and +3 is less sure. Each charge's spin was chosen at a k-point that splits degenerate levels, and in PBEsol unless another came close there, so a higher one may be the true one. Only its likeliest places were calculated, so a lower one may have been missed. Only the nearest neighbours are listed, so longer bonds may be left out. In such a compound of Pb, HSE06's gap may be too wide as well as too narrow, and the levels' depths err with it. The edges' error also passes into the formation energies of charged states, and of those with a shallow or localised carrier."]}, "run_times": {"this_property": ["Our DFT code, r²SCAN single point, 7 runs: from 11 s (24 atoms, 60 k-points) to 43 s (121 atoms, 1 k-point, spin-polarised, charged cell) on 4 vCPUs, summing to 3.5 min.", "Our DFT code, HSE06 single point with band energies (24 atoms, 36 k-points, bands at 3 k-points): 42 s on 16 vCPUs (AMD EPYC).", "Our DFT code, r²SCAN single point with band energies (24 atoms, 147 k-points, bands at 4 k-points): 23 s on 4 vCPUs (Intel Xeon).", "Our DFT code, r²SCAN DFPT Γ-point phonons, permittivity and Born charges with their ground state (24 atoms, 60 k-points, further k-points of its own for the field's response): 50 s on 16 vCPUs (AMD EPYC).", "pydefect, finite-size charge corrections, 16 runs: 1 to 3 s each on 4 vCPUs (AMD EPYC), summing to 21 s.", "Its runs, timed or not, include those on the perfect crystal, and any on an element, but not those behind its hull of competing phases."]}}